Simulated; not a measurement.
{"conductor": "Mo (bcc)", "grain_boundary": "asymmetric 61.9° boundary (1 -5 5)/(-7 -1 1) (Σ17)", "guest": "O", "series": ["One O atom in each repeat of the asymmetric 61.9° boundary (1 -5 5)/(-7 -1 1) (Σ17) of Mo (bcc)"], "method_of_the_energies": "Plane-wave PAW DFT in our DFT code, at 0 K, without vibrations or spin–orbit coupling. The periodic cell has 276 atoms, and two boundaries about 15 Å apart, which an inversion makes alike. r²SCAN relaxed its atoms (to 0.015 eV/Å, on a coarser mesh, and without the program's test for saddles) and its third vector. The energies are single points on a mesh of 14 k-points in the whole zone, in a single layer along the normal, with a Gaussian smearing of 0.15 eV extrapolated to none, and with the search for lower electronic states on. Those in PBEsol and RPBE are on r²SCAN's structures, scaled evenly to each method's own bulk volume. The plane waves fade out smoothly around 540 eV in r²SCAN, 510 eV in PBEsol and 510 eV in RPBE. The segregation energy is the cost of moving the guest to the boundary from the perfect crystal, so a negative one favours the boundary. In the perfect crystal the guest has the lowest of 3 forms that r²SCAN relaxed, in holes that a learned potential proposed or in an atom's place. That cell is fixed, and has 144 sites and 64 k-points. Any of the host's atoms that are gained or lost count at the bulk's energy. The clean boundary has the same cutoffs and k-points.", "method_of_the_resistance": "Landauer transmission at zero bias between two semi-infinite perfect crystals, from plane-wave PAW DFT in our DFT code, in r²SCAN, PBEsol and LAK (the meta-GGA of Lebeda, Aschebrock and Kümmel), all on one structure. The junction's potential comes from a slab of 411 atoms, with about 15 Å or more of each crystal, k-points that span 38 Å or more, a Gaussian smearing of 0.1 eV and no search for lower electronic states. Each crystal's potential comes from a bulk run of its own. The plane waves fade out smoothly around 540 eV in r²SCAN, 510 eV in PBEsol and 570 eV in LAK. The conductance per area, G, is averaged over the electrons' energies at 300 K, with the atoms at rest, and is summed over 38 inequivalent k-points in r²SCAN, on a fixed mesh of 12×6. With G₁ and G₂ the perfect crystals' ballistic conductances, the specific resistance is 1/G − (1/G₁ + 1/G₂)/2, a formula that takes the arriving electrons' directions to be randomised. 1 fΩ m² is 10⁻¹⁵ Ω m². The junction is one boundary of the periodic cell, cut midway to the next on each side, and not relaxed again. The program's second, refined self-consistent run was left out.", "structure_found_by": "The clean boundary is the lowest that r²SCAN relaxed after a search on learned potentials. The learned potential PET-MAD relaxed one O atom in each of 236 of the boundary's holes, which gave 60 unlike sites that lie within 4 Å of its plane and beside a disturbed atom. This series takes that potential's three lowest, and others spread evenly over its ranks. This one was number 26 from the lowest, and r²SCAN relaxed it, with no annealing. The guests repeat with the cell.", "tests": "For three lone O and C atoms at such boundaries in Ru and Cu, finer meshes at the boundary changed the segregation energy by at most 0.025 eV (2.5%). A finer sum over k-points, with 15 Å of each crystal in place of 11, changed the added resistance by at most 3% of itself. Thicker grains weren't tested with a guest. Without one, grains about 1.7 times as thick changed the resistance by 7% in MoSi2, by 4% in Cu and by under 2% in seven other conductors. On 15 ordered grain boundaries in 11 conductors, 25 Å of each crystal in the slab changed the resistance by at most 0.5%. As a second code, SIESTA with TBtrans repeated 21 of our smaller general boundaries and faults in PBEsol, on the same structures and by the same formula. Of those, 9 had guests, and all were drawn at random. Our DFT code's whole resistance differed from SIESTA's by a median 0.9%, and by at most 19%.", "lab_check": "We found no usable measurement of what a known amount of an impurity adds to a boundary's resistance. On elemental metals' clean boundaries this method missed its lab check, as in earlier studies, since real polycrystals resisted up to several times as much. These energies haven't been compared with measurements.", "geometry": {"chosen": "At random, from the boundaries with unlike planes on the two sides that fit a small periodic cell, are turned by over 15° and lie over 10° from a symmetric one, leaving out those near Σ3 to Σ11. It stands for a general boundary, but isn't a draw from a real film's.", "lower grain": {"plane": "(1 -5 5)", "along_x": "[0 -1 -1]"}, "upper grain": {"plane": "(-7 -1 1)", "along_x": "[0 -1 -1]"}, "disorientation_deg": 61.9, "that_smallest_equivalent_rotation's_axis_from_the_boundary's_normal_deg": 37, "sigma": 17, "largest_strain_of_either_grain_in_the_plane_percent": 0.0, "r²SCAN_lattice_constants_A": [3.151, 3.151, 3.151]}, "guests_per_nm2": 0.71, "segregation_energy_eV": {"r²SCAN": -1.8, "PBEsol": -1.81, "RPBE": -1.68}, "resistance": {"r²SCAN": {"specific_resistance_fOhm_m2": 1.03, "conductance_per_fOhm_m2": 0.5385, "perfect_crystal's_ballistic_conductance_per_fOhm_m2": {"lower grain": 1.17, "upper grain": 1.24}, "percent_of_channels_reflected": {"lower grain": 54.0, "upper grain": 56.5}, "percent_that_must_reflect_for_want_of_a_channel_at_the_same_wavevector_of_this_cell": {"lower grain": 4.0, "upper grain": 9.0}, "change_in_the_resistance_on_every_other_k_point_percent": -0.2}, "PBEsol": {"specific_resistance_fOhm_m2": 0.97, "conductance_per_fOhm_m2": 0.5636, "perfect_crystal's_ballistic_conductance_per_fOhm_m2": {"lower grain": 1.21, "upper grain": 1.28}, "percent_of_channels_reflected": {"lower grain": 53.5, "upper grain": 55.8}, "percent_that_must_reflect_for_want_of_a_channel_at_the_same_wavevector_of_this_cell": {"lower grain": 4.0, "upper grain": 9.0}, "change_in_the_resistance_on_every_other_k_point_percent": 0.0}, "LAK": {"specific_resistance_fOhm_m2": 1.1, "conductance_per_fOhm_m2": 0.5105, "perfect_crystal's_ballistic_conductance_per_fOhm_m2": {"lower grain": 1.13, "upper grain": 1.2}, "percent_of_channels_reflected": {"lower grain": 54.9, "upper grain": 57.4}, "percent_that_must_reflect_for_want_of_a_channel_at_the_same_wavevector_of_this_cell": {"lower grain": 4.0, "upper grain": 10.0}, "change_in_the_resistance_on_every_other_k_point_percent": 0.7}}, "its_range_across_methods_as_percent_of_their_mean": 12.6, "resistivity_that_one_such_boundary_across_a_line_every_10_nm_would_add_uOhm_cm": {"r²SCAN": 10.3, "PBEsol": 9.7, "LAK": 11.0}, "the_clean_boundary": {"r²SCAN_energy_J_m2": 1.98, "specific_resistance_fOhm_m2": {"r²SCAN": 0.952, "PBEsol": 0.899, "LAK": 1.02}}, "added_resistance": {"fOhm_m2": {"r²SCAN": 0.073, "PBEsol": 0.071, "LAK": 0.075}, "as_percent_of_the_clean": {"r²SCAN": 7.7, "PBEsol": 8.0, "LAK": 7.3}, "agreement": "Every method has the resistance rise.", "fOhm_m2_on_every_other_k_point": {"r²SCAN": 0.07, "PBEsol": 0.074, "LAK": 0.069}}, "the_boundary": {"about": "In r²SCAN, against the perfect crystal with as many atoms. An atom is disturbed if its dozen or so nearest neighbours lie, as a root mean square, over 0.27 Å from their places on either side. Those counts, the distances and the holes are of the host's atoms alone. A guest's neighbours reach to 1.25 times its shortest bond to another element, allowing for the atoms' sizes.", "guests": [{"height_over_the_boundary's_plane_A": -1.1, "neighbours_A": [["Mo", 2.08], ["Mo", 2.09], ["Mo", 2.15], ["Mo", 2.19], ["Mo", 2.26], ["Mo", 2.26]], "Voronoi_volume_A3": 10.6, "Bader_charge_e": -1.28}], "the_guest_in_the_bulk": {"sort": "an added atom", "neighbours_A": [["Mo", 1.94], ["Mo", 1.94], ["Mo", 2.12], ["Mo", 2.2], ["Mo", 2.28], ["Mo", 2.42]], "Voronoi_volume_A3": 9.8, "Bader_charge_e": -1.28}, "farthest_that_a_host_atom_moved_A": 0.86, "with_the_guests": {"repeat's_area_A2": 141.8, "excess_volume_A3_per_A2": 0.26, "disturbed_atoms_per_nm2": 29.6, "thickness_of_their_layer_A": 6.2, "change_in_pairs_within_3.8_A_per_nm2": {"Mo–Mo": -4.9}, "shortest_distances_A": {"Mo–Mo": {"here": 2.39, "in_the_bulk": 2.73}}, "roomiest_hole's_distance_to_its_atoms_A": {"here": 2.18, "in_the_bulk": 1.76}}, "clean": {"repeat's_area_A2": 141.8, "excess_volume_A3_per_A2": 0.24, "disturbed_atoms_per_nm2": 29.6, "thickness_of_their_layer_A": 5.2, "change_in_pairs_within_3.8_A_per_nm2": {"Mo–Mo": -5.6}, "shortest_distances_A": {"Mo–Mo": {"here": 2.39, "in_the_bulk": 2.73}}, "roomiest_hole's_distance_to_its_atoms_A": {"here": 2.19, "in_the_bulk": 1.76}}}, "structure": {"repeat_in_the_plane_A": [[8.9117, 0.0, 0.0], [2.2279, 15.9106, 0.0]], "lower_crystal": {"fills_the_heights_below_A": -0.11, "vectors_A": [[-4.4558, 0.0, 0.0], [-2.2279, -15.9106, 0.0], [2.2279, 1.5599, 0.2206]], "atoms_A": [["Mo", 7.798, 7.955, 0.0]]}, "atoms_between_A": [["Mo", 3.341, 7.957, -0.003], ["Mo", 7.799, 7.954, 0.003], ["Mo", 10.026, 9.517, 0.236], ["Mo", 5.569, 9.518, 0.238], ["Mo", 7.798, 11.074, 0.467], ["Mo", 3.341, 11.079, 0.472], ["Mo", 5.574, 12.636, 0.71], ["Mo", 10.02, 12.635, 0.711], ["Mo", 3.34, 14.194, 0.915], ["Mo", 7.798, 14.193, 0.918], ["Mo", 10.022, 15.752, 1.104], ["Mo", 5.572, 15.752, 1.105], ["Mo", 5.57, 1.412, 1.289], ["Mo", 1.115, 1.41, 1.291], ["Mo", 7.797, 2.974, 1.501], ["Mo", 3.343, 2.975, 1.505], ["Mo", 1.113, 4.536, 1.738], ["Mo", 5.571, 4.537, 1.739], ["Mo", 3.343, 6.087, 1.969], ["Mo", 7.796, 6.087, 1.971], ["Mo", 5.567, 7.646, 2.204], ["Mo", 1.115, 7.643, 2.207], ["Mo", 7.797, 9.209, 2.423], ["Mo", 3.341, 9.206, 2.431], ["Mo", 5.571, 10.769, 2.677], ["Mo", 10.024, 10.768, 2.677], ["Mo", 3.342, 12.325, 2.926], ["Mo", 7.797, 12.333, 2.935], ["Mo", 5.565, 13.879, 3.135], ["Mo", 10.029, 13.879, 3.137], ["Mo", 3.341, 15.435, 3.317], ["Mo", 7.797, 15.431, 3.32], ["Mo", 7.797, 1.106, 3.474], ["Mo", 3.343, 1.107, 3.474], ["Mo", 5.57, 2.673, 3.683], ["Mo", 1.113, 2.68, 3.684], ["Mo", 7.798, 4.238, 3.943], ["Mo", 3.341, 4.241, 3.944], ["Mo", 1.115, 5.78, 4.22], ["Mo", 5.568, 5.778, 4.221], ["Mo", 7.797, 7.297, 4.382], ["Mo", 3.342, 7.303, 4.397], ["Mo", 5.571, 8.873, 4.603], ["Mo", 10.021, 8.875, 4.604], ["Mo", 3.341, 10.48, 4.854], ["Mo", 7.797, 10.458, 4.854], ["Mo", 5.568, 12.015, 5.166], ["Mo", 10.028, 12.014, 5.166], ["Mo", 7.796, 13.596, 5.378], ["Mo", 3.342, 13.572, 5.4], ["Mo", 5.563, 15.161, 5.531], ["Mo", 10.03, 15.159, 5.532], ["Mo", 1.113, 0.8, 5.614], ["Mo", 5.569, 0.796, 5.619], ["Mo", 7.795, 2.408, 5.828], ["Mo", 3.342, 2.413, 5.829], ["Mo", 5.567, 3.993, 6.133], ["Mo", 1.114, 3.978, 6.139], ["Mo", 7.798, 5.465, 6.536], ["Mo", 3.338, 5.476, 6.538], ["Mo", 7.795, 8.413, 6.595], ["Mo", 3.339, 8.454, 6.601], ["Mo", 1.115, 6.958, 6.908], ["Mo", 5.564, 6.964, 6.909], ["Mo", 10.036, 10.007, 7.026], ["Mo", 5.558, 10.009, 7.026], ["Mo", 7.8, 11.436, 7.364], ["Mo", 3.342, 11.673, 7.393], ["O", 7.797, 13.507, 7.571], ["Mo", 10.046, 13.334, 7.704], ["Mo", 5.548, 13.334, 7.706], ["Mo", 3.342, 14.974, 7.784], ["Mo", 3.284, 0.657, 7.8], ["Mo", 7.853, 0.656, 7.8], ["Mo", 5.567, 2.104, 7.847], ["Mo", 1.111, 2.102, 7.879], ["Mo", 3.342, 3.525, 8.354], ["Mo", 7.795, 3.522, 8.355], ["Mo", 7.795, 15.406, 8.436], ["Mo", 1.118, 4.97, 8.847], ["Mo", 5.565, 4.972, 8.849], ["Mo", 3.346, 9.141, 8.894], ["Mo", 7.797, 9.109, 8.895], ["Mo", 10.027, 11.166, 9.322], ["Mo", 5.57, 11.166, 9.323], ["Mo", 3.344, 6.502, 9.484], ["Mo", 7.795, 6.485, 9.501], ["Mo", 3.343, 13.208, 9.662], ["Mo", 7.796, 13.175, 9.7], ["Mo", 10.035, 15.33, 9.999], ["Mo", 5.558, 15.332, 10.002], ["Mo", 10.031, 8.606, 10.197], ["Mo", 5.566, 8.604, 10.2], ["Mo", 1.113, 1.821, 10.363], ["Mo", 5.567, 1.866, 10.367], ["Mo", 3.342, 10.845, 10.779], ["Mo", 7.797, 10.821, 10.781], ["Mo", 7.796, 4.106, 10.838], ["Mo", 3.34, 4.108, 10.839], ["Mo", 10.015, 13.002, 11.166], ["Mo", 5.579, 13.002, 11.169], ["Mo", 1.111, 6.214, 11.265], ["Mo", 5.569, 6.214, 11.271], ["Mo", 3.341, 15.19, 11.494], ["Mo", 7.798, 15.206, 11.505], ["Mo", 7.796, 8.326, 11.793], ["Mo", 3.34, 8.329, 11.794], ["Mo", 7.798, 1.514, 11.818], ["Mo", 3.341, 1.512, 11.822], ["Mo", 1.115, 3.716, 12.285], ["Mo", 5.567, 3.72, 12.291], ["Mo", 10.023, 10.496, 12.297], ["Mo", 5.571, 10.498, 12.298], ["Mo", 3.339, 12.697, 12.733], ["Mo", 7.797, 12.702, 12.733], ["Mo", 3.339, 5.886, 12.765], ["Mo", 7.796, 5.883, 12.772], ["Mo", 10.025, 14.918, 13.062], ["Mo", 5.565, 14.918, 13.063], ["Mo", 10.024, 8.035, 13.295], ["Mo", 5.566, 8.035, 13.297], ["Mo", 1.11, 1.192, 13.416], ["Mo", 5.567, 1.191, 13.416], ["Mo", 3.34, 10.205, 13.804], ["Mo", 7.796, 10.201, 13.811], ["Mo", 7.796, 3.372, 13.859], ["Mo", 3.338, 3.369, 13.862], ["Mo", 10.024, 12.4, 14.228], ["Mo", 5.568, 12.398, 14.232], ["Mo", 1.111, 5.551, 14.351], ["Mo", 5.567, 5.55, 14.353], ["Mo", 3.341, 14.604, 14.589], ["Mo", 7.793, 14.606, 14.593], ["Mo", 7.794, 7.725, 14.871], ["Mo", 3.341, 7.725, 14.875], ["Mo", 3.338, 0.892, 14.932], ["Mo", 7.794, 0.892, 14.932], ["Mo", 10.024, 9.898, 15.366], ["Mo", 5.567, 9.898, 15.367]], "upper_crystal": {"fills_the_heights_above_A": 15.371, "vectors_A": [[-4.4558, 0.0, 0.0], [2.228, -15.9106, 0.0], [0.0, -6.8634, 0.2206]], "atoms_A": [["Mo", 10.022, 3.054, 15.482]]}}, "run_times": ["relaxations of the guest in the boundary's holes, on the learned potential PET-MAD (276 atoms): 1,483 s on 32 vCPUs (AMD EPYC).", "r²SCAN relaxation of the boundary with its guest, in our DFT code (276 atoms): 24 s on one H200.", "r²SCAN single points of the grains' perfect crystals, in our DFT code (1 atoms): 9 s on one H200.", "r²SCAN relaxation of the clean boundary, in our DFT code (274 atoms): 12 s on one H200.", "relaxations of the guest in the perfect crystal's holes, on the learned potential PET-MAD (145 atoms): 72 s on 32 vCPUs (AMD EPYC).", "r²SCAN relaxation of the guest in the perfect crystal, in our DFT code, 3 runs (144 to 145 atoms): 22 to 33 s each on one H200.", "r²SCAN single point of the perfect supercell, in our DFT code, 2 runs (144 atoms): 8 to 79 s each on one H200.", "r²SCAN single point of the guest in the perfect crystal, in our DFT code (145 atoms): 90 s on one H200.", "PBEsol relaxation of the bulk, in our DFT code (1 atoms): 7 s on 16 vCPUs (AMD EPYC).", "PBEsol single point of the guest in the perfect crystal, in our DFT code (145 atoms): 57 s on one H200.", "PBEsol single point of the perfect supercell, in our DFT code (144 atoms): 38 s on one H200.", "RPBE relaxation of the bulk, in our DFT code (1 atoms): 9 s on 16 vCPUs (AMD EPYC).", "RPBE single point of the guest in the perfect crystal, in our DFT code (145 atoms): 58 s on one H200.", "RPBE single point of the perfect supercell, in our DFT code (144 atoms): 38 s on one H200.", "r²SCAN single point of the bicrystal with its guests, in our DFT code (276 atoms): 151 s on one H200.", "r²SCAN single points of the grains' perfect crystals, in our DFT code (1 atoms): 15 s on one H100.", "PBEsol single point of the bicrystal with its guests, in our DFT code (276 atoms): 79 s on one H200.", "PBEsol single points of the grains' perfect crystals, in our DFT code (1 atoms): 26 s on one H200.", "RPBE single point of the bicrystal with its guests, in our DFT code (276 atoms): 83 s on one H200.", "RPBE single points of the grains' perfect crystals, in our DFT code (1 atoms): 10 s on one H200.", "r²SCAN single point of the bicrystal, in our DFT code (274 atoms): 152 s on one H200.", "PBEsol single point of the bicrystal, in our DFT code (274 atoms): 77 s on one H200.", "RPBE single point of the bicrystal, in our DFT code (274 atoms): 82 s on one H200.", "r²SCAN transmission in our DFT code, 2 runs (410 to 411 atoms): 490 to 498 s each on one H200.", "PBEsol transmission in our DFT code, 2 runs (410 to 411 atoms): 430 to 435 s each on one H200.", "LAK transmission in our DFT code, 2 runs (410 to 411 atoms): 513 to 521 s each on one H200.", "r²SCAN relaxation of the boundary with its guests taken out again, in our DFT code (274 atoms): 35 s on one H200."]}